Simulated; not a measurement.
{"formula": "ScPtAl2", "space_group": "Cmcm", "property": "relaxed structure and formation energy", "method": {"name": "r²SCAN", "program": "dft", "known_error": "On alloys and other crystals with few anions or none in our tests, it missed measured formation enthalpies by 0.05 eV per atom and volumes by 1.5% on average. Its competing phases and elements may have used one too. Put on one zero, their energies agreed within 0.13 meV per atom in nine of ten, but about one magnetic run in fifty ended in another state."}, "notes": ["A learned potential took the relaxation's first steps, and DFT finished it. No distortion of lower symmetry was looked for, except any that an order of spins or orbitals brings, so the crystal may be unstable against one.", "The values with spin–orbit coupling rest on a further run, with no atom moved. All the others leave it out.", "The hull is built from a list of measured and predicted phases of these elements, in the same method. Most of those were relaxed by a learned potential and then loosely by DFT, which in a few left the potential's cell as it was.", "In our tests the cohesive energies of 22 transition metals missed by 0.4 eV per atom on average, and a compound carries its elements' errors in proportion.", "The states at the Fermi level are averaged over about 0.1 eV.", "The formation energy is relative to hcp Sc (ferromagnetic in r²SCAN, unlike the real metal; the moments lower that metal by about 40 meV per Sc atom), fcc Pt and fcc Al.", "Our list of phases has no other structure of this formula, so none was compared."], "values": {"formation_energy_eV_per_atom": -1.048, "energy_above_hull_meV_per_atom": 0, "cohesive_energy_eV_per_atom": 5.27, "band_gap_eV": 0.0, "states_at_fermi_level_per_eV_per_atom": 0.37, "unenhanced_sommerfeld_coefficient_mJ_per_K2_per_mol_of_atoms": 0.87, "density_g_per_cm3": 7.06, "volume_Å3_per_atom": 17.29, "magnetic_order": "none", "formation_energy_with_spin_orbit_eV_per_atom": -1.043, "band_gap_with_spin_orbit_eV": 0.0, "states_at_fermi_level_with_spin_orbit_per_eV_per_atom": 0.39, "dimensions_of_bonding": 3, "is_polar": false, "nearest_neighbours_Å": {"Pt–Al": 2.52, "Sc–Pt": 2.74}, "neighbours": {"Sc": "3 Pt (1 at 2.74 and 2 at 2.98 Å), 10 Al (4 at 3.00, 2 at 3.11 and 4 at 3.24 Å) and 2 Sc at 3.69 Å [2 more Pt at 3.66 Å]", "Pt": "6 Al (2 at 2.52 and 4 at 2.57 Å) and 3 Sc (1 at 2.74 and 2 at 2.98 Å)", "Al": "3 Pt (1 at 2.52 and 2 at 2.57 Å), 4 Al (1 at 2.72, 1 at 2.82 and 2 at 3.06 Å) and 5 Sc (2 at 3.00, 1 at 3.11 and 2 at 3.24 Å)"}, "lowest_mixture_of_other_formulas": [{"formula": "Sc4Pt9Al24", "space_group": "P-1", "share_of_atoms": 0.37, "formation_energy_eV_per_atom": -0.949, "structure_is_by_analogy": true}, {"formula": "ScPtAl", "space_group": "Pnma", "share_of_atoms": 0.33, "formation_energy_eV_per_atom": -1.232, "structure_is_by_analogy": true}, {"formula": "Sc2PtAl3", "space_group": "P6_3/mmc", "share_of_atoms": 0.3, "formation_energy_eV_per_atom": -0.894, "structure_is_from": "OQMD"}], "energy_above_that_mixture_meV_per_atom": -22}, "structure": {"cell": {"a": 4.167, "b": 9.747, "c": 6.812}, "sites": [["Sc", "4c", 0, 0.0727, 0.25], ["Pt", "4c", 0, 0.7912, 0.25], ["Al", "8f", 0, 0.3596, 0.0507]], "relaxed_in": "r²SCAN", "before_relaxation": {"source": "a calculated one from the Alexandria database", "space_group": "Cmcm", "cell": {"a": 4.189, "b": 9.791, "c": 6.823}, "sites": [["Sc", "4c", 0, 0.0738, 0.25], ["Pt", "4c", 0, 0.7915, 0.25], ["Al", "8f", 0, 0.3617, 0.0504]]}}, "notes_on_the_results": {"notes": ["The relaxed crystal is itself among the listed phases, one built by analogy with a form of ScNiAl₂.", "No lower state came from starting with parallel or opposed spins."]}, "run_times": {"relaxation_and_ground_state": ["The learned potential PET-MAD, first guess at the structure, which DFT may not use (8 atoms): 13 s on 4 vCPUs (AMD EPYC).", "r²SCAN single point, 8 runs (8 atoms): from 8 s (240 k-points, light settings) to 18 s (240 k-points, spin-polarised, light settings) on 4 vCPUs (AMD EPYC), summing to 95 s.", "r²SCAN single point, 4 runs (16 atoms, spin-polarised, light settings): from 9 s (120 k-points) to 12 s (150 k-points) on 16 vCPUs (AMD EPYC), summing to 42 s.", "r²SCAN relaxation, 2 runs (8 atoms): 10 s (288 k-points, 5 steps) and 13 s (600 k-points, 4 steps) on 16 vCPUs (AMD EPYC).", "r²SCAN single point with band energies (8 atoms, 320 k-points, bands at 286 k-points): 11 s on 16 vCPUs (AMD EPYC).", "r²SCAN single point with density of states (8 atoms, 144 k-points, 1,152-point k-mesh for the density of states): 16 s on 4 vCPUs (AMD EPYC).", "r²SCAN+SOC single point with density of states (8 atoms, 144 k-points, 1,152-point k-mesh for the density of states): 16 s on 16 vCPUs (AMD EPYC).", "Together these used 33 vCPU-minutes."]}}